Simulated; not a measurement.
{"formula": "Pt2CoAl", "space_group": "I4/mmm", "property": "plasma frequency and Fermi velocity", "method": {"name": "r²SCAN", "program": "The DFT code and BoltzTraP2 26.3.1", "known_error": "In our tests on 28 metals, its plasma frequencies missed the measured ones by 13% in the median and were mostly too high, most of all in the magnets Fe and FeSn, at 1.7 and 2.6 times the measured."}, "notes": ["BoltzTraP2 interpolated the bands from 330 irreducible k-points. The sums over the Fermi surface are at 300 K, without spin–orbit coupling. The plasma frequency is Drude's, unscreened. All electrons are taken to have one mean free path λ, which isn't calculated. Correlations that make electrons heavier are left out.", "These are the figures of the magnetic order that is given, and can change much with that order.", "The remaining notes are on the crystal's structure and ground state.", "r²SCAN puts the magnetic metals Cr, Fe and Co too low in energy beside many of their compounds, so one that has been made can seem unstable, most of all where that element is among its competing phases.", "r²SCAN can give a metal moments that are too large, or that the real one lacks, and can choose the wrong order."], "values": {"plasma_frequency_eV": 5.59, "rms_fermi_velocity_1e5_m_per_s": 8.23, "resistivity_times_mean_free_path_1e-16_ohm_m2": 14.6, "lowest_plasma_frequency_eV": 4.81, "highest_plasma_frequency_eV": 6.88, "resistivity_times_mean_free_path_along_best_axis_1e-16_ohm_m2": 9.43, "resistivity_times_mean_free_path_along_worst_axis_1e-16_ohm_m2": 20.2, "spin_polarisation_of_current_percent": 65}, "structure": {"cell": {"a": 3.922, "c": 7.172}, "sites": [["Pt", "4d", 0, 0.5, 0.25], ["Co", "2a", 0, 0, 0], ["Al", "2b", 0, 0, 0.5]], "relaxed_in": "r²SCAN", "starting_structure": "a calculated one from the Alexandria database"}, "ground_state": {"method": "r²SCAN", "program": "dft", "energy_above_hull_meV_per_atom": 7, "magnetic_order": "ferromagnetic"}, "notes_on_the_results": {"notes": ["The plasma frequency is 4.81 eV in the ab plane and 6.88 along c, with a root mean square of 5.59.", "The resistivity times λ is 20.2 × 10⁻¹⁶ Ω m² in the ab plane and 9.43 along c, with a harmonic mean of 14.6.", "The mean plasma frequency is 5.08 eV for the majority spin and 2.32 eV for the minority spin, which add in squares. In these sums the two spins have 0.12 and 0.13 states per eV and atom, with root-mean-square velocities of 10.9 and 4.71 × 10⁵ m/s. With one relaxation time, the current's spin polarisation is 65%, in favour of the majority spin."]}, "run_times": {"this_property": ["r²SCAN single point with band energies, 3 runs (4 atoms, 3,888 k-points, spin-polarised): from 6 s (bands at 163 k-points) to 10 s (bands at 320 k-points) on 16 vCPUs (AMD EPYC), summing to 26 s.", "BoltzTraP2, band interpolation and Boltzmann transport, 2 runs (4 atoms, 9 bands): 19 s (163 irreducible k-points) and 20 s (330 irreducible k-points) on 4 vCPUs (AMD EPYC).", "Together these used 9.5 vCPU-minutes."]}}